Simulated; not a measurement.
{"formula": "C6H14Cl2CuN6O4", "space_group": "P2_1/c", "property": "electric field gradients and quadrupole couplings", "method": {"name": "r²SCAN+rVV10", "program": "dft", "known_error": "In our tests on 74 crystals, none a known magnet or with a U, 83 quadrupole couplings lay typically 10% from the measured ones, but small ones can be far off, and in four salts with nearly degenerate d orbitals Fe's Mössbauer splittings were mostly 1.6 to 3 times too large."}, "notes": ["The gradients are for atoms at rest. Vzz is the tensor's principal value of largest size. A coupling is the size of eQVzz/h, for the isotope's tabulated quadrupole moment Q (Stone, IAEA, INDC(NDS)-0833, 2021). A site's number counts its element's sites in the structure's order.", "The gradients are those of the magnetic state, whose order, uneven filling of the orbitals or slight distortion can give a site a gradient or an asymmetry that the structure's symmetry forbids. Where it makes a site's atoms differ, the largest is given. An NQR line leaves out the hyperfine field of that order, which would split it.", "Our tests had no ²H, and no ¹⁴N in a molecule. Where water or a CH₃, NH₃ or NH₄ group turns, a measured coupling is an average, and can be far smaller.", "The remaining notes are on the crystal's structure and ground state.", "r²SCAN binds monovalent Cu in oxides too weakly against divalent Cu and the metal, by about 0.1 eV for each Cu atom in our test against measurement. So it makes Cu₂O unstable against CuO and Cu, though the real one is stable. r²SCAN binds monovalent Cu in halides too weakly against divalent Cu and the metal, by 0.3 to 0.5 eV for each Cu atom in our tests against measurement. So it makes the real CuCl, CuBr and CuI unstable, and halides with less Cu too stable.", "Without a U, the gap in r²SCAN+rVV10 of a compound with moments on an open d shell can be several times too narrow.", "r²SCAN+rVV10 can choose the wrong magnetic order, or give one to a crystal that really has none."], "caution": "The crystal's structure or ground state is in some doubt; see the notes after the results.", "values": {"sites": {"Cu": {"Vzz_1e21_V_per_m2": -6.25, "asymmetry": 0.27, "Vzz_axis": "at 89° to its shortest bond (to O)", "isotope": "63Cu", "quadrupole_coupling_size_MHz": 33.2, "highest_NQR_line_MHz": 16.8}, "C1": {"Vzz_1e21_V_per_m2": 3.65, "asymmetry": 0.43}, "C2": {"Vzz_1e21_V_per_m2": 2.92, "asymmetry": 0.19}, "C3": {"Vzz_1e21_V_per_m2": 2.5, "asymmetry": 0.1}, "O1": {"Vzz_1e21_V_per_m2": 10.3, "asymmetry": 0.36, "isotope": "17O", "quadrupole_coupling_size_MHz": 6.35, "highest_NQR_line_MHz": 1.86}, "O2": {"Vzz_1e21_V_per_m2": -12.9, "asymmetry": 0.36, "isotope": "17O", "quadrupole_coupling_size_MHz": 8.0, "highest_NQR_line_MHz": 2.34}, "N1": {"Vzz_1e21_V_per_m2": -8.3, "asymmetry": 0.39, "isotope": "14N", "quadrupole_coupling_size_MHz": 4.1, "highest_NQR_line_MHz": 3.47}, "N2": {"Vzz_1e21_V_per_m2": -8.11, "asymmetry": 0.36, "isotope": "14N", "quadrupole_coupling_size_MHz": 4.01, "highest_NQR_line_MHz": 3.37}, "N3": {"Vzz_1e21_V_per_m2": -9.09, "asymmetry": 0.35, "isotope": "14N", "quadrupole_coupling_size_MHz": 4.49, "highest_NQR_line_MHz": 3.76}, "H1": {"Vzz_1e21_V_per_m2": 3.2, "asymmetry": 0.21, "isotope": "2H", "quadrupole_coupling_size_MHz": 0.221, "highest_NQR_line_MHz": 0.178}, "H2": {"Vzz_1e21_V_per_m2": 3.44, "asymmetry": 0.18, "isotope": "2H", "quadrupole_coupling_size_MHz": 0.237, "highest_NQR_line_MHz": 0.189}, "H3": {"Vzz_1e21_V_per_m2": 2.61, "asymmetry": 0.09, "isotope": "2H", "quadrupole_coupling_size_MHz": 0.18, "highest_NQR_line_MHz": 0.139}, "H4": {"Vzz_1e21_V_per_m2": 2.65, "asymmetry": 0.1, "isotope": "2H", "quadrupole_coupling_size_MHz": 0.183, "highest_NQR_line_MHz": 0.142}, "H5": {"Vzz_1e21_V_per_m2": 3.29, "asymmetry": 0.19, "isotope": "2H", "quadrupole_coupling_size_MHz": 0.228, "highest_NQR_line_MHz": 0.181}, "H6": {"Vzz_1e21_V_per_m2": 3.34, "asymmetry": 0.2, "isotope": "2H", "quadrupole_coupling_size_MHz": 0.231, "highest_NQR_line_MHz": 0.185}, "H7": {"Vzz_1e21_V_per_m2": 3.18, "asymmetry": 0.22, "isotope": "2H", "quadrupole_coupling_size_MHz": 0.219, "highest_NQR_line_MHz": 0.177}, "Cl": {"Vzz_1e21_V_per_m2": 10.9, "asymmetry": 0.32, "isotope": "35Cl", "quadrupole_coupling_size_MHz": 21.5, "highest_NQR_line_MHz": 10.9}}}, "structure": {"cell": {"a": 6.88, "b": 12.824, "c": 7.125, "beta": 97.62}, "sites": [["Cu", "2a", 0, 0, 0], ["C", "4e", 0.2321, 0.0958, 0.2804], ["C", "4e", 0.3083, 0.188, 0.4008], ["C", "4e", 0.3779, 0.7419, 0.9276], ["O", "4e", 0.0861, 0.1193, 0.1559], ["O", "4e", 0.3066, 0.0083, 0.3016], ["N", "4e", 0.205, 0.7162, 0.8303], ["N", "4e", 0.4259, 0.6581, 0.4526], ["N", "4e", 0.4978, 0.167, 0.5055], ["H", "4e", 0.0957, 0.7299, 0.3162], ["H", "4e", 0.1698, 0.6396, 0.8162], ["H", "4e", 0.1981, 0.2074, 0.4935], ["H", "4e", 0.3152, 0.2544, 0.3063], ["H", "4e", 0.3363, 0.6013, 0.3909], ["H", "4e", 0.4506, 0.1343, 0.9647], ["H", "4e", 0.4622, 0.5914, 0.967], ["Cl", "4e", 0.1916, 0.0484, 0.7791]], "relaxed_in": "r²SCAN+rVV10", "starting_structure": "a measured one from the Crystallography Open Database"}, "ground_state": {"method": "r²SCAN+rVV10", "program": "dft", "energy_above_hull_meV_per_atom": 100, "magnetic_order": "ferromagnetic", "kind_of_order_is_decided_in_this_method": false}, "notes_on_the_results": {"notes": ["By Löwdin's projections, Cu's d orbitals hold 9.36 electrons, and dxy + dx²−y² − (dxz + dyz)/2 − dz² is −0.54, with z along the axis of Vzz. These counts move charge from anions to cations, so they compare only between sites with like neighbours, and to about 0.03 electron. A positive imbalance makes Vzz more positive, but uneven p orbitals, which aren't counted, often outweigh it.", "The remaining notes are on the crystal's structure and ground state.", "The magnetic order is undecided, since the lowest states are too close to rank with confidence."]}, "run_times": {"this_property": ["r²SCAN+rVV10 single point with electric field gradients (66 atoms, 72 k-points, spin-polarised): 92 s on 16 vCPUs (Intel Xeon).", "r²SCAN+rVV10 single point (66 atoms, 72 k-points, spin-polarised): 2.1 min on 16 vCPUs (Intel Xeon).", "Together these used 58 vCPU-minutes."]}}